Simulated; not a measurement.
{"formula": "CrZr2Se4", "space_group": "C2/m", "property": "magnetic moments under pressure", "method": {"name": "r²SCAN, from cells of slightly less and more volume with the shape and atoms relaxed, at 0 K", "program": "dft", "known_error": "In our tests of r²SCAN on three strongly magnetic metals, the net moment's fall with pressure was within 12% of the measured one in two of them, but three times too small in YFe₂, and in 29 crystals whose d ln m/d ln V was 1 or more, another meta-GGA found no magnetic order in half, and typically differed by a factor of two in the rest."}, "notes": ["The remaining notes are on the crystal's structure and ground state.", "Without a U, r²SCAN can turn an insulating sulfide or selenide with moments into a metal, as r²SCAN did GaV₄S₈ in our tests, though most such metals had no gap in HSE06 either.", "r²SCAN can give a metal moments that are too large, or that the real one lacks, and can choose the wrong order.", "r²SCAN puts the magnetic metals Cr, Fe and Co too low in energy beside many of their compounds, so this crystal's energy above the hull may be too high."], "structure": {"cell": {"a": 14.355, "b": 3.745, "c": 6.473, "beta": 117}, "sites": [["Cr", "2a", 0, 0, 0], ["Zr", "4i", 0.2547, 0, 0.262], ["Se", "4i", 0.1188, 0, 0.4473], ["Se", "4i", 0.3771, 0, 0.0418]], "relaxed_in": "r²SCAN", "starting_structure": "a calculated one from the Alexandria database"}, "values": {"log_moment_slope_with_log_volume": 0.57, "hydrostatic_bulk_modulus_GPa": 57.5}, "ground_state": {"method": "r²SCAN", "program": "dft", "energy_above_hull_meV_per_atom": 12, "magnetic_order": "antiferromagnetic"}, "notes_on_the_results": {"notes": ["With 2% less and more volume (steps of 0.02 in ln V), and the shape and atoms relaxed, in the same magnetic order, the pressure changes by +1.21 and −1.09 GPa, which is a bulk modulus of 57.5 GPa. Each 1% of volume changes a by 0.42%, b by 0.27% and c by 0.32%, and the angles too.", "The integral of the spin density's size, which is 0.65 μB per atom, changes by −1.18% when squeezed and by +1.10% when stretched, so d ln m/d ln V is 0.57."]}, "run_times": {"this_property": ["r²SCAN relaxation in a fixed cell, 7 runs (14 atoms, 288 k-points, spin-polarised): from 26 s (2 steps) to 2.0 min (4 steps) on 16 vCPUs, summing to 10 min."]}}